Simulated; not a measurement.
{"formula": "Ce3PuN6", "space_group": "P-1", "property": "refractive index and optical absorption", "method": {"name": "r²SCAN by independent particles, moved to HSE06's gap, without excitons, local fields, phonons or spin–orbit coupling", "program": "dft", "known_error": "We have no test on magnets, and in our tests on 54 other crystals with direct gaps over 1.2 eV, it missed the refractive index measured below the gap by 3% on average."}, "notes": ["Spin–orbit coupling, which is left out, splits a partly filled f shell, and may change the gap and this spectrum markedly.", "The onsets share the error of HSE06's gap. We have no test on such magnets, and in our tests on four magnetic dioxides of actinides HSE06 missed the measured gap by 0.3 eV on average.", "Coordinates of k are in the reciprocal axes of the conventional cell.", "The remaining notes are on the crystal's structure and ground state.", "A partly filled 5f shell has several states in r²SCAN, and a calculation can end in one that is up to 0.1 eV per atom above the lowest, with another gap and another ranking of the magnetic orders. An order of the 5f electrons can distort a crystal far more here than it really does: in our tests it strained a cubic one by 3.5%.", "r²SCAN puts the filled 5f levels of plutonium too high and the empty ones too low, so the real gap may be much wider than r²SCAN's.", "With spin–orbit coupling a gap in r²SCAN is usually too narrow, so it needn't be nearer the real one than the gap without.", "r²SCAN can choose the wrong magnetic order, or give one to a crystal that really has none."], "caution": "Some of these results are doubtful; see the notes after them.", "values": {"refractive_index_at_long_wavelengths": 3.05, "electronic_permittivity": 9.29, "refractive_index_at_589_nm": 3.69, "refractive_index_at_589_nm_by_polarisation": {"at 48° from c": 3.46, "at 41° from b": 3.76, "at 31° from a": 3.84}, "birefringence_at_long_wavelengths": 0.247, "birefringence_at_589_nm": 0.376, "abbe_number": null, "onset_of_direct_absorption_at_1_per_μm_eV": 2.04, "onset_above_band_gap_eV": 0.18, "onset_of_direct_absorption_at_10_per_μm_eV": 2.58, "direct_absorption_at_589_nm_per_μm": 3.6, "efficiency_of_an_ideal_solar_cell_0.5_μm_thick_by_direct_absorption_percent": 20.8}, "structure": {"cell": {"a": 6.756, "b": 6.86, "c": 6.897, "alpha": 91.42, "beta": 90.96, "gamma": 92.17}, "sites": [["Ce", "2i", 0.0555, 0.756, 0.5617], ["Ce", "2i", 0.2489, 0.4451, 0.9489], ["Ce", "2i", 0.441, 0.9442, 0.2532], ["Pu", "1a", 0, 0, 0], ["Pu", "1h", 0.5, 0.5, 0.5], ["N", "2i", 0.0303, 0.6908, 0.8967], ["N", "2i", 0.0933, 0.9652, 0.3066], ["N", "2i", 0.2146, 0.4454, 0.5732], ["N", "2i", 0.2886, 0.0851, 0.9666], ["N", "2i", 0.412, 0.8087, 0.5562], ["N", "2i", 0.4451, 0.5905, 0.1906]], "relaxed_in": "r²SCAN", "starting_structure": "a calculated one from the Alexandria database"}, "ground_state": {"method": "r²SCAN", "program": "dft", "energy_above_hull_meV_per_atom": 37, "magnetic_order": "ferromagnetic", "kind_of_order_is_decided_in_this_method": false}, "notes_on_the_results": {"notes": ["Every transition is moved up by 1.20 eV, which makes the least direct gap 1.92 eV, as in HSE06. The band gap in HSE06 is 1.86 eV, and without phonons nothing is absorbed between the two.", "The transition across r²SCAN's least direct gap, at the zone-boundary point k = (0, 0.5, −0.5), is forbidden or nearly so: its Kane energy 2|p|²/m is under 0.01 eV. The first transition at that point whose mean Kane energy is 1 eV or more lies 2.58 eV higher.", "The polarisations' onsets lie close together: their spread, from where one reaches 1 per μm to where all do, is 0.07 eV.", "Up to 9 eV, the mean ε₂, smoothed by 0.1 eV, has a peak of 12 at 3.1 eV.", "Light of 589 nm lies above the direct gap, so the index there is the real part of a complex one, which we haven't tested and which can change fast with the wavelength. The mean index rises by 0.4402 from 656 to 486 nm, for an Abbe number of 6.1, which doesn't count, since the crystal absorbs at or near those wavelengths.", "Sunlight (AM1.5G) offers 17.9 mA/cm² above the band gap of 1.86 eV, of which a film 500 nm thick on a mirror, with no reflection at its front, absorbs 14.5 by direct transitions. With only the radiative loss of a perfect absorber with that gap, a film's efficiency would be 20.8%. That is as uncertain as the absorption near the edge.", "The shift exceeds the gap that it corrects, so the strength of the absorption near the edge is uncertain. Where that absorption is strong, the index is uncertain too, even at long wavelengths. In a magnet one shift for all transitions is crude, and those within an ion's own shell, which colour many such crystals, are missing. With Pu, spin–orbit coupling could lower the edge by anything from almost nothing to about 1.2 eV, and no value from this spectrum is corrected for that. If p, d or f levels of Pu form a band edge, spin–orbit coupling mixes them, which can brighten a weak or forbidden transition, though not one that parity forbids. r²SCAN misplaces the f levels of Ce and Pu, so the transitions from or to them are unreliable.", "The remaining notes are on the crystal's structure and ground state.", "The crystal's relaxation began in space group R-3 with 20 atoms in the primitive cell, and didn't keep that symmetry.", "The ground state's moments on plutonium are the spins alone, without the orbital moments that spin–orbit coupling brings. The real moments on plutonium, and their order, may be quite different, or they may vanish.", "The magnetic order is undecided, since the lowest states are too close to rank with confidence.", "The gap depends on the order: in r²SCAN and on the same k-points, another state, with opposed spins and no net moment, has a gap that is 0.13 eV wider."]}, "run_times": {"this_property": ["HSE06 single point with band energies, 2 runs (20 atoms, 3×3×3 k-mesh, bands at 8 k-points, spin-polarised): 8.1 to 11 min each on 16 vCPUs (AMD EPYC).", "PBEsol+U single point, 2 runs (20 atoms, 12 k-points, spin-polarised): 68 to 98 s each on 4 vCPUs (Intel Xeon).", "PBEsol+U search for the lowest filling of the orbitals (20 atoms, 12 k-points, spin-polarised, light settings): 91 s on 4 vCPUs (AMD EPYC).", "HSE06 single point with band energies, with its SCF unconverged (20 atoms, 3×3×3 k-mesh, bands at 8 k-points, spin-polarised): 6.3 min on 16 vCPUs (Intel Xeon).", "r²SCAN single point with independent-particle optics, 2 runs (20 atoms, 128 k-points, spin-polarised): 3.7 min (1 k-point for the optics, 123 empty bands) and 26 min (162 empty bands, k·p interpolation between the k-points) on 16 vCPUs (Intel Xeon).", "Together these used 15 vCPU-hours."]}}